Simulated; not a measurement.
{"formula": "MnPdTe2", "space_group": "R3m", "property": "band gap", "method": {"name": "HSE06, without phonons or spin–orbit coupling", "program": "dft", "known_error": "In our tests HSE06 left no gap in two magnets that are measured to have one of about 1 eV or more."}, "notes": ["The calculation keeps the crystal's symmetry, so it could miss a gap that needs orbitals or charges to order, or atoms to pair.", "Spin–orbit coupling, which is left out, can open a gap in a partly filled 4d or 5d shell.", "The remaining notes are on the crystal's structure and ground state.", "r²SCAN+rVV10 can give a metal moments that are too large, or that the real one lacks, and can choose the wrong order."], "values": {"band_gap_eV": 0.0}, "structure": {"cell": {"a": 4.12, "c": 20.916}, "sites": [["Mn", "3a", 0, 0, 0], ["Pd", "3a", 0, 0, 0.2629], ["Te", "3a", 0, 0, 0.3931], ["Te", "3a", 0, 0, 0.8723]], "relaxed_in": "r²SCAN+rVV10", "starting_structure": "a calculated one from the Alexandria database"}, "ground_state": {"method": "r²SCAN+rVV10", "program": "dft", "energy_above_hull_meV_per_atom": 105, "band_gap_eV": 0.0, "band_gap_with_spin_orbit_eV": 0.0, "magnetic_order": "ferromagnetic"}, "notes_on_the_results": {"notes": ["Neither spin has a gap at the Fermi level in HSE06."]}, "run_times": {"this_property": ["HSE06 single point with band energies, 2 runs (4 atoms, 196 k-points, bands at 7 k-points, spin-polarised): 55 s to 1.7 min each on 16 vCPUs (AMD EPYC).", "PBEsol+U single point, 2 runs (4 atoms, 36 k-points, spin-polarised): 7 s each on 4 vCPUs (AMD EPYC).", "PBEsol+U search for the lowest filling of the orbitals (4 atoms, 36 k-points, spin-polarised, light settings): 3 s on 4 vCPUs (AMD EPYC).", "Together these used 43 vCPU-minutes."]}}